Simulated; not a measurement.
{"formula": "Bi6O7Cl3F", "space_group": "Pnma", "property": "electric field gradients and quadrupole couplings", "method": {"name": "r²SCAN", "program": "dft", "known_error": "In our tests on 74 crystals, 83 quadrupole couplings of various elements lay typically 10% from the measured ones, and within 25% four times in five, though small ones can be far off."}, "notes": ["The gradients are for atoms at rest. Vzz is the tensor's principal value of largest size. A coupling is the size of eQVzz/h, for the isotope's tabulated quadrupole moment Q (Stone, IAEA, INDC(NDS)-0833, 2021, and for Bi arXiv:2503.19488). A site's number counts its element's sites in the structure's order. The gradients are calculated with harder PAW data than usual, which can change the gradients at elements other than Bi by about a tenth.", "Spin–orbit coupling is left out, which can move the gradients at and beside Bi. In our tests it moved some heavy elements' by next to nothing, and Bi's in Bi₂Se₃ by over half.", "The remaining notes are on the crystal's structure and ground state.", "With spin–orbit coupling a gap in r²SCAN is usually too narrow, so it needn't be nearer the real one than the gap without."], "caution": "Some of these results are doubtful; see the notes after them.", "values": {"sites": {"Bi1": {"Vzz_1e21_V_per_m2": 44.7, "asymmetry": 0.83, "Vzz_axis": "towards a neighbouring F", "isotope": "209Bi", "quadrupole_coupling_size_MHz": 457, "highest_NQR_line_MHz": 71.7}, "Bi2": {"Vzz_1e21_V_per_m2": -61.2, "asymmetry": 0.4, "Vzz_axis": "at 16° to its shortest bond (to O)", "isotope": "209Bi", "quadrupole_coupling_size_MHz": 625, "highest_NQR_line_MHz": 103}, "Bi3": {"Vzz_1e21_V_per_m2": -26.8, "asymmetry": 0.52, "Vzz_axis": "at 37° to its shortest bond (to O)", "isotope": "209Bi", "quadrupole_coupling_size_MHz": 273, "highest_NQR_line_MHz": 44.5}, "Bi4": {"Vzz_1e21_V_per_m2": -30.3, "asymmetry": 0.12, "Vzz_axis": "at 49° to its shortest bond (to O)", "isotope": "209Bi", "quadrupole_coupling_size_MHz": 309, "highest_NQR_line_MHz": 51.5}, "Bi5": {"Vzz_1e21_V_per_m2": -31.9, "asymmetry": 0.32, "Vzz_axis": "at 36° to its shortest bond (to O)", "isotope": "209Bi", "quadrupole_coupling_size_MHz": 325, "highest_NQR_line_MHz": 53.8}, "Bi6": {"Vzz_1e21_V_per_m2": -35.9, "asymmetry": 0.39, "Vzz_axis": "along a (towards a neighbouring O)", "isotope": "209Bi", "quadrupole_coupling_size_MHz": 367, "highest_NQR_line_MHz": 60.3}, "O1": {"Vzz_1e21_V_per_m2": -4.12, "asymmetry": 0.69, "isotope": "17O", "quadrupole_coupling_size_MHz": 2.55, "highest_NQR_line_MHz": 0.711}, "O2": {"Vzz_1e21_V_per_m2": -4.17, "asymmetry": 0.47, "isotope": "17O", "quadrupole_coupling_size_MHz": 2.58, "highest_NQR_line_MHz": 0.744}, "O3": {"Vzz_1e21_V_per_m2": 0.46, "asymmetry": 0.82, "isotope": "17O", "quadrupole_coupling_size_MHz": 0.286, "highest_NQR_line_MHz": 0.078}, "O4": {"Vzz_1e21_V_per_m2": -3.65, "asymmetry": 0.06, "isotope": "17O", "quadrupole_coupling_size_MHz": 2.26, "highest_NQR_line_MHz": 0.678}, "O5": {"Vzz_1e21_V_per_m2": -5.7, "asymmetry": 0.17, "isotope": "17O", "quadrupole_coupling_size_MHz": 3.53, "highest_NQR_line_MHz": 1.05}, "O6": {"Vzz_1e21_V_per_m2": -4.61, "asymmetry": 0.33, "isotope": "17O", "quadrupole_coupling_size_MHz": 2.85, "highest_NQR_line_MHz": 0.838}, "O7": {"Vzz_1e21_V_per_m2": -5.62, "asymmetry": 0.2, "isotope": "17O", "quadrupole_coupling_size_MHz": 3.48, "highest_NQR_line_MHz": 1.03}, "Cl1": {"Vzz_1e21_V_per_m2": -2.35, "asymmetry": 0.5, "isotope": "35Cl", "quadrupole_coupling_size_MHz": 4.65, "highest_NQR_line_MHz": 2.42}, "Cl2": {"Vzz_1e21_V_per_m2": -1.27, "asymmetry": 0.45, "isotope": "35Cl", "quadrupole_coupling_size_MHz": 2.5, "highest_NQR_line_MHz": 1.29}, "Cl3": {"Vzz_1e21_V_per_m2": -2.99, "asymmetry": 0.5, "isotope": "35Cl", "quadrupole_coupling_size_MHz": 5.92, "highest_NQR_line_MHz": 3.08}, "F": {"Vzz_1e21_V_per_m2": 4.96, "asymmetry": 0.25}}}, "structure": {"cell": {"a": 20.446, "b": 3.83, "c": 15.466}, "sites": [["Bi", "4c", 0.0557, 0.25, 0.0621], ["Bi", "4c", 0.0788, 0.25, 0.7716], ["Bi", "4c", 0.0985, 0.25, 0.3429], ["Bi", "4c", 0.2581, 0.25, 0.9109], ["Bi", "4c", 0.2701, 0.25, 0.213], ["Bi", "4c", 0.4374, 0.25, 0.0618], ["O", "4c", 0.0308, 0.25, 0.6487], ["O", "4c", 0.0426, 0.25, 0.464], ["O", "4c", 0.2133, 0.25, 0.344], ["O", "4c", 0.2055, 0.25, 0.7822], ["O", "4c", 0.367, 0.25, 0.9026], ["O", "4c", 0.3775, 0.25, 0.2153], ["O", "4c", 0.5003, 0.25, 0.5605], ["Cl", "4c", 0.1945, 0.25, 0.5614], ["Cl", "4c", 0.357, 0.25, 0.6859], ["Cl", "4c", 0.3626, 0.25, 0.4414], ["F", "4c", 0.0033, 0.25, 0.1961]], "relaxed_in": "r²SCAN", "starting_structure": "a measured one from the Crystallography Open Database"}, "ground_state": {"method": "r²SCAN", "program": "dft", "energy_above_hull_meV_per_atom": 0, "magnetic_order": "none"}, "notes_on_the_results": {"notes": ["By Löwdin's projections, Bi1's p orbital along the axis of Vzz holds 0.48 electrons, and the two across it 0.58 each on average; Bi2's p orbital along the axis of Vzz holds 0.62 electrons, and the two across it 0.49 each on average; Bi6's p orbital along the axis of Vzz holds 0.59 electrons, and the two across it 0.52 each on average. These counts move charge from anions to cations, so they compare only between sites with like neighbours, and to about 0.03 electron. In our tests an imbalance of under 0.2 electron followed the gradient poorly.", "Where the asymmetry is near 1, Vzz's sign and axis say little.", "The remaining notes are on the crystal's structure and ground state.", "The ground state's band edges weren't searched for again with spin–orbit coupling, so its gap with that may be too wide.", "Without spin–orbit coupling, a wide gap in r²SCAN of an oxide of Bi is typically within about 10% of the measured edge of absorption."]}, "run_times": {"this_property": ["r²SCAN single point with electric field gradients (68 atoms, 32 k-points, 800 eV cutoff): 4.6 min on 16 vCPUs (Intel Xeon).", "r²SCAN single point (68 atoms, 32 k-points): 2.1 min on 16 vCPUs (Intel Xeon).", "Together these used 1.8 vCPU-hours."]}}